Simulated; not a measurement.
{"material": "amorphous B₂Sr₂O₅ on GaN", "family": "amorphous insulators on GaN and silicon carbide", "design": {"channel": "GaN", "host": "Sr", "guest": "B", "share": 0.5, "nitrogen": 0}, "what": "one periodic stack of amorphous B₂Sr₂O₅ and GaN(0001), with two interfaces", "formula": "Ga120Sr26B26H18N120O74", "method": "Quenched from the melt with the learned potential PET-MAD, and partly relaxed in r²SCAN with the channel's inner planes held. The barriers use this stack's line-up, HSE06 edges for the channel, and dielectric-dependent PBE0 edges for the vibrating glass. The channel is two mirrored halves, whose backs are capped with hydrogen and face each other across a gap.", "check_against_measurements": {"summary": "Barriers for holes were compared with 18 photoemission values from three groups, mostly of simple oxides on GaN. A change of insulator within one group's values was 0.63 eV off, against 1.03 eV for predicting no change, but among the metal oxides alone it was hardly better than predicting no change. Barriers for electrons failed the same check (1.6 eV off, no better than no change), and oxynitrides, the interface's own dipole and the other properties are unchecked.", "properties": {"barrier for holes": {"bar": "missed, with an error in a change of 0.63 eV, where 0.5 was allowed and predicting no change gives 1.03", "least_change_taken_as_resolved": "0.65 eV"}}, "failed": {"barrier for electrons": "an error in a change of 1.63 eV, against a bar of 0.50 and 1.60 for predicting no change"}}, "known_limit": "Against 12 measured cases on GaN and SiC, ten of this method's conduction edges were within about 0.8 eV, as often high as low. MgO's was about 3 eV too low, and that of an oxide of Al and Ti 1.5 eV too high. So a change in the barrier for electrons between insulators was no better than predicting none.", "caveats": ["By our own rule, a cell is partly crystallised if its cations' strongest Bragg peak is over half a perfect crystal's. Glassy ones have 0.15 to 0.4 of it, and some lie between.", "The hybrid's gaps of these glasses can miss those of real films by about 2 eV either way. Silica's is 9.9 eV against a measured 8.9 (Afanas'ev and Stesmans, 2000), and MgO's barriers on GaN are 2.3 eV for holes and 0.1 for electrons, against a measured 1.2 and 2.8 (Supardan and colleagues, 2019)."], "quench_ps": 13.8, "partly_crystallised": false, "strongest_bragg_peak_of_the_cations": 0.145, "barriers_ev": {"electrons": 2.32, "holes": 1.258}, "r2scan_gap_at_one_k_point_ev": 1.734, "largest_force_left_ev_angstrom": 0.19, "structure_from_learned_potential": {"lattice_angstrom": [[9.567, 5.524, 0.0], [-9.567, 5.524, 0.0], [0.0, 0.0, 48.434]], "sites_fractional": [["Ga", 0.0024, 0.4976, 0.5789], ["Ga", 0.1631, 0.831, 0.5784], ["Ga", 0.9901, 0.9954, 0.5803], ["Ga", 0.1662, 0.3318, 0.5799], ["Ga", 0.3322, 0.6634, 0.5777], ["Ga", 0.3353, 0.1623, 0.58], ["Ga", 0.5055, 0.5012, 0.5803], ["Ga", 0.6698, 0.8328, 0.5753], ["Ga", 0.4959, 0.9966, 0.5776], ["Ga", 0.6684, 0.3388, 0.5807], ["Ga", 0.831, 0.6642, 0.5805], ["Ga", 0.8247, 0.1652, 0.5811], ["N", 0.1664, 0.6664, 0.5656], ["N", 0.3299, 0.9965, 0.5644], ["N", 0.1648, 0.1626, 0.569], ["N", 0.3356, 0.4962, 0.5663], ["N", 0.4985, 0.8306, 0.5659], ["N", 0.498, 0.3311, 0.5667], ["N", 0.6677, 0.664, 0.5647], ["N", 0.8326, 0.0051, 0.5648], ["N", 0.6599, 0.1679, 0.5664], ["N", 0.8375, 0.5001, 0.5664], ["N", 0.996, 0.8317, 0.567], ["N", 0.9982, 0.3288, 0.5665], ["Ga", 0.1663, 0.6667, 0.5254], ["Ga", 0.3329, 0.9999, 0.525], ["Ga", 0.1665, 0.1661, 0.5267], ["Ga", 0.3342, 0.4989, 0.5258], ["Ga", 0.4995, 0.8331, 0.5252], ["Ga", 0.5, 0.3329, 0.5263], ["Ga", 0.6669, 0.6653, 0.5252], ["Ga", 0.8341, 0.002, 0.5253], ["Ga", 0.6663, 0.1676, 0.5261], ["Ga", 0.8338, 0.4999, 0.526], ["Ga", 0.9988, 0.8328, 0.5262], ["Ga", 0.9994, 0.3322, 0.5261], ["N", 0.0, 0.5, 0.5125], ["N", 0.1667, 0.8333, 0.5125], ["N", 0.0, 0.0, 0.5125], ["N", 0.1667, 0.3333, 0.5125], ["N", 0.3333, 0.6667, 0.5125], ["N", 0.3333, 0.1667, 0.5125], ["N", 0.5, 0.5, 0.5125], ["N", 0.6667, 0.8333, 0.5125], ["N", 0.5, 0.0, 0.5125], ["N", 0.6667, 0.3333, 0.5125], ["N", 0.8333, 0.6667, 0.5125], ["N", 0.8333, 0.1667, 0.5125], ["Ga", 0.0, 0.5, 0.472], ["Ga", 0.1667, 0.8333, 0.472], ["Ga", 0.0, 0.0, 0.472], ["Ga", 0.1667, 0.3333, 0.472], ["Ga", 0.3333, 0.6667, 0.472], ["Ga", 0.3333, 0.1667, 0.472], ["Ga", 0.5, 0.5, 0.472], ["Ga", 0.6667, 0.8333, 0.472], ["Ga", 0.5, 0.0, 0.472], ["Ga", 0.6667, 0.3333, 0.472], ["Ga", 0.8333, 0.6667, 0.472], ["Ga", 0.8333, 0.1667, 0.472], ["N", 0.1667, 0.6667, 0.4588], ["N", 0.3333, 1.0, 0.4588], ["N", 0.1667, 0.1667, 0.4588], ["N", 0.3333, 0.5, 0.4588], ["N", 0.5, 0.8333, 0.4588], ["N", 0.5, 0.3333, 0.4588], ["N", 0.6667, 0.6667, 0.4588], ["N", 0.8333, 1.0, 0.4588], ["N", 0.6667, 0.1667, 0.4588], ["N", 0.8333, 0.5, 0.4588], ["N", 0.0, 0.8333, 0.4588], ["N", 1.0, 0.3333, 0.4588], ["Ga", 0.1667, 0.6667, 0.4184], ["Ga", 0.3333, 1.0, 0.4184], ["Ga", 0.1667, 0.1667, 0.4184], ["Ga", 0.3333, 0.5, 0.4184], ["Ga", 0.5, 0.8333, 0.4184], ["Ga", 0.5, 0.3333, 0.4184], ["Ga", 0.6667, 0.6667, 0.4184], ["Ga", 0.8333, 1.0, 0.4184], ["Ga", 0.6667, 0.1667, 0.4184], ["Ga", 0.8333, 0.5, 0.4184], ["Ga", 0.0, 0.8333, 0.4184], ["Ga", 1.0, 0.3333, 0.4184], ["N", 0.0, 0.5, 0.4052], ["N", 0.1667, 0.8333, 0.4052], ["N", 0.0, 0.0, 0.4052], ["N", 0.1667, 0.3333, 0.4052], ["N", 0.3333, 0.6667, 0.4052], ["N", 0.3333, 0.1667, 0.4052], ["N", 0.5, 0.5, 0.4052], ["N", 0.6667, 0.8333, 0.4052], ["N", 0.5, 0.0, 0.4052], ["N", 0.6667, 0.3333, 0.4052], ["N", 0.8333, 0.6667, 0.4052], ["N", 0.8333, 0.1667, 0.4052], ["Ga", 0.0, 0.5, 0.3648], ["Ga", 0.1667, 0.8333, 0.3648], ["Ga", 0.0, 0.0, 0.3648], ["Ga", 0.1667, 0.3333, 0.3648], ["Ga", 0.3333, 0.6667, 0.3648], ["Ga", 0.3333, 0.1667, 0.3648], ["Ga", 0.5, 0.5, 0.3648], ["Ga", 0.6667, 0.8333, 0.3648], ["Ga", 0.5, 0.0, 0.3648], ["Ga", 0.6667, 0.3333, 0.3648], ["Ga", 0.8333, 0.6667, 0.3648], ["Ga", 0.8333, 0.1667, 0.3648], ["N", 0.1667, 0.6667, 0.3516], ["N", 0.3333, 1.0, 0.3516], ["N", 0.1667, 0.1667, 0.3516], ["N", 0.3333, 0.5, 0.3516], ["N", 0.5, 0.8333, 0.3516], ["N", 0.5, 0.3333, 0.3516], ["N", 0.6667, 0.6667, 0.3516], ["N", 0.8333, 1.0, 0.3516], ["N", 0.6667, 0.1667, 0.3516], ["N", 0.8333, 0.5, 0.3516], ["N", 0.0, 0.8333, 0.3516], ["N", 1.0, 0.3333, 0.3516], ["H", 0.3333, 1.0, 0.3305], ["H", 0.1667, 0.1667, 0.3305], ["H", 0.3333, 0.5, 0.3305], ["H", 0.5, 0.8333, 0.3305], ["H", 0.6667, 0.6667, 0.3305], ["H", 0.6667, 0.1667, 0.3305], ["H", 0.8333, 0.5, 0.3305], ["H", 0.0, 0.8333, 0.3305], ["H", 1.0, 0.3333, 0.3305], ["Ga", 0.9964, 0.5034, 0.0002], ["Ga", 0.1744, 0.8391, 0.9989], ["Ga", 0.999, 0.9981, 0.9985], ["Ga", 0.1653, 0.3332, 0.9979], ["Ga", 0.3342, 0.6629, 0.9993], ["Ga", 0.3388, 0.1723, 0.0019], ["Ga", 0.498, 0.5053, 0.0012], ["Ga", 0.6715, 0.8366, 0.9988], ["Ga", 0.4957, 0.9968, 0.9985], ["Ga", 0.6638, 0.334, 0.0014], ["Ga", 0.8348, 0.664, 0.0005], ["Ga", 0.8347, 0.1679, 0.0072], ["N", 0.1686, 0.6683, 0.012], ["N", 0.3365, 0.0037, 0.014], ["N", 0.1653, 0.1648, 0.0121], ["N", 0.3286, 0.497, 0.0142], ["N", 0.5018, 0.8331, 0.0119], ["N", 0.5023, 0.341, 0.0147], ["N", 0.6706, 0.6703, 0.013], ["N", 0.8363, 0.002, 0.0141], ["N", 0.6638, 0.1634, 0.0126], ["N", 0.8304, 0.4968, 0.0145], ["N", 0.0037, 0.8329, 0.0123], ["N", 0.9997, 0.3375, 0.0132], ["Ga", 0.1676, 0.6675, 0.0529], ["Ga", 0.3335, 0.0001, 0.0538], ["Ga", 0.166, 0.1665, 0.0528], ["Ga", 0.3326, 0.4995, 0.0537], ["Ga", 0.5003, 0.8331, 0.0527], ["Ga", 0.5001, 0.3348, 0.0543], ["Ga", 0.6673, 0.667, 0.0533], ["Ga", 0.8339, 0.9983, 0.0544], ["Ga", 0.6643, 0.1658, 0.0541], ["Ga", 0.8332, 0.4999, 0.0541], ["Ga", 0.0011, 0.8335, 0.0529], ["Ga", 0.0024, 0.336, 0.0541], ["N", 0.0, 0.5, 0.0668], ["N", 0.1667, 0.8333, 0.0668], ["N", 0.0, 0.0, 0.0668], ["N", 0.1667, 0.3333, 0.0668], ["N", 0.3333, 0.6667, 0.0668], ["N", 0.3333, 0.1667, 0.0668], ["N", 0.5, 0.5, 0.0668], ["N", 0.6667, 0.8333, 0.0668], ["N", 0.5, 0.0, 0.0668], ["N", 0.6667, 0.3333, 0.0668], ["N", 0.8333, 0.6667, 0.0668], ["N", 0.8333, 0.1667, 0.0668], ["Ga", 0.0, 0.5, 0.1072], ["Ga", 0.1667, 0.8333, 0.1072], ["Ga", 0.0, 0.0, 0.1072], ["Ga", 0.1667, 0.3333, 0.1072], ["Ga", 0.3333, 0.6667, 0.1072], ["Ga", 0.3333, 0.1667, 0.1072], ["Ga", 0.5, 0.5, 0.1072], ["Ga", 0.6667, 0.8333, 0.1072], ["Ga", 0.5, 0.0, 0.1072], ["Ga", 0.6667, 0.3333, 0.1072], ["Ga", 0.8333, 0.6667, 0.1072], ["Ga", 0.8333, 0.1667, 0.1072], ["N", 0.1667, 0.6667, 0.1205], ["N", 0.3333, 1.0, 0.1205], ["N", 0.1667, 0.1667, 0.1205], ["N", 0.3333, 0.5, 0.1205], ["N", 0.5, 0.8333, 0.1205], ["N", 0.5, 0.3333, 0.1205], ["N", 0.6667, 0.6667, 0.1205], ["N", 0.8333, 1.0, 0.1205], ["N", 0.6667, 0.1667, 0.1205], ["N", 0.8333, 0.5, 0.1205], ["N", 0.0, 0.8333, 0.1205], ["N", 1.0, 0.3333, 0.1205], ["Ga", 0.1667, 0.6667, 0.1609], ["Ga", 0.3333, 1.0, 0.1609], ["Ga", 0.1667, 0.1667, 0.1609], ["Ga", 0.3333, 0.5, 0.1609], ["Ga", 0.5, 0.8333, 0.1609], ["Ga", 0.5, 0.3333, 0.1609], ["Ga", 0.6667, 0.6667, 0.1609], ["Ga", 0.8333, 1.0, 0.1609], ["Ga", 0.6667, 0.1667, 0.1609], ["Ga", 0.8333, 0.5, 0.1609], ["Ga", 0.0, 0.8333, 0.1609], ["Ga", 1.0, 0.3333, 0.1609], ["N", 0.0, 0.5, 0.1741], ["N", 0.1667, 0.8333, 0.1741], ["N", 0.0, 0.0, 0.1741], ["N", 0.1667, 0.3333, 0.1741], ["N", 0.3333, 0.6667, 0.1741], ["N", 0.3333, 0.1667, 0.1741], ["N", 0.5, 0.5, 0.1741], ["N", 0.6667, 0.8333, 0.1741], ["N", 0.5, 0.0, 0.1741], ["N", 0.6667, 0.3333, 0.1741], ["N", 0.8333, 0.6667, 0.1741], ["N", 0.8333, 0.1667, 0.1741], ["Ga", 0.0, 0.5, 0.2145], ["Ga", 0.1667, 0.8333, 0.2145], ["Ga", 0.0, 0.0, 0.2145], ["Ga", 0.1667, 0.3333, 0.2145], ["Ga", 0.3333, 0.6667, 0.2145], ["Ga", 0.3333, 0.1667, 0.2145], ["Ga", 0.5, 0.5, 0.2145], ["Ga", 0.6667, 0.8333, 0.2145], ["Ga", 0.5, 0.0, 0.2145], ["Ga", 0.6667, 0.3333, 0.2145], ["Ga", 0.8333, 0.6667, 0.2145], ["Ga", 0.8333, 0.1667, 0.2145], ["N", 0.1667, 0.6667, 0.2277], ["N", 0.3333, 1.0, 0.2277], ["N", 0.1667, 0.1667, 0.2277], ["N", 0.3333, 0.5, 0.2277], ["N", 0.5, 0.8333, 0.2277], ["N", 0.5, 0.3333, 0.2277], ["N", 0.6667, 0.6667, 0.2277], ["N", 0.8333, 1.0, 0.2277], ["N", 0.6667, 0.1667, 0.2277], ["N", 0.8333, 0.5, 0.2277], ["N", 0.0, 0.8333, 0.2277], ["N", 1.0, 0.3333, 0.2277], ["H", 0.3333, 1.0, 0.2488], ["H", 0.1667, 0.1667, 0.2488], ["H", 0.3333, 0.5, 0.2488], ["H", 0.5, 0.8333, 0.2488], ["H", 0.6667, 0.6667, 0.2488], ["H", 0.6667, 0.1667, 0.2488], ["H", 0.8333, 0.5, 0.2488], ["H", 0.0, 0.8333, 0.2488], ["H", 1.0, 0.3333, 0.2488], ["O", 0.786, 0.0666, 0.8044], ["O", 0.0879, 0.5372, 0.7442], ["B", 0.2112, 0.6613, 0.824], ["O", 0.2425, 0.5463, 0.6726], ["Sr", 0.7221, 0.2447, 0.7907], ["O", 0.557, 0.1754, 0.8659], ["O", 0.0423, 0.7282, 0.6925], ["B", 0.1767, 0.1086, 0.7854], ["O", 0.2891, 0.7432, 0.8482], ["O", 0.6632, 0.9121, 0.7067], ["Sr", 0.5416, 0.3748, 0.8339], ["O", 0.7254, 0.1235, 0.6824], ["Sr", 0.8982, 0.5679, 0.8674], ["B", 0.5037, 0.7428, 0.7595], ["Sr", 0.8419, 0.2961, 0.718], ["B", 0.0825, 0.1923, 0.7062], ["Sr", 0.6711, 0.523, 0.7401], ["O", 0.9653, 0.9659, 0.9612], ["O", 0.1325, 0.7834, 0.8761], ["B", 0.094, 0.1647, 0.8816], ["O", 0.7325, 0.4259, 0.697], ["B", 0.5461, 0.9964, 0.761], ["O", 0.4124, 0.6153, 0.7494], ["O", 0.7952, 0.2867, 0.8825], ["O", 0.287, 0.7025, 0.8004], ["O", 0.5264, 0.334, 0.7852], ["O", 0.5265, 0.6824, 0.6866], ["B", 0.1902, 0.7028, 0.8708], ["O", 0.5123, 0.3141, 0.9248], ["O", 0.0998, 0.0823, 0.6987], ["O", 0.2637, 0.4045, 0.8301], ["Sr", 0.9176, 0.8497, 0.6814], ["O", 0.8265, 0.8351, 0.9232], ["O", 0.1718, 0.3712, 0.6192], ["B", 0.6237, 0.9958, 0.6909], ["O", 0.1554, 0.5801, 0.8832], ["O", 0.6814, 0.3845, 0.6182], ["O", 0.0064, 0.1142, 0.8596], ["Sr", 0.2292, 0.8697, 0.7753], ["O", 0.298, 0.1338, 0.7716], ["Sr", 0.9391, 0.5578, 0.6547], ["O", 0.2974, 0.2053, 0.8364], ["B", 0.6775, 0.5133, 0.6264], ["B", 0.832, 0.8879, 0.9484], ["O", 0.2178, 0.8638, 0.7257], ["O", 0.4863, 0.531, 0.9636], ["O", 0.9024, 0.5795, 0.9207], ["B", 0.6387, 0.4128, 0.6775], ["O", 0.4865, 0.9439, 0.6832], ["Sr", 0.0021, 0.3273, 0.8518], ["O", 0.3509, 0.1177, 0.6174], ["B", 0.9771, 0.5555, 0.7487], ["O", 0.1915, 0.8671, 0.6165], ["B", 0.0858, 0.7613, 0.7188], ["B", 0.3224, 0.9806, 0.6174], ["O", 0.71, 0.8609, 0.962], ["B", 0.4047, 0.5752, 0.9493], ["Sr", 0.5485, 0.8731, 0.8157], ["Sr", 0.3284, 0.7116, 0.7113], ["Sr", 0.601, 0.171, 0.6443], ["O", 0.6036, 0.5499, 0.8718], ["B", 0.8021, 0.9079, 0.6277], ["O", 0.1746, 0.2251, 0.797], ["B", 0.3431, 0.946, 0.9471], ["O", 0.3807, 0.2072, 0.965], ["Sr", 0.2137, 0.4733, 0.7778], ["O", 0.1355, 0.3006, 0.8913], ["B", 0.6366, 0.773, 0.7022], ["Sr", 0.4024, 0.4506, 0.6592], ["Sr", 0.1174, 0.4791, 0.9287], ["Sr", 0.3734, 0.5612, 0.8708], ["B", 0.1316, 0.4249, 0.6806], ["O", 0.9964, 0.3913, 0.6781], ["O", 0.8394, 0.6361, 0.963], ["O", 0.4715, 0.9937, 0.9606], ["Sr", 0.2667, 0.2709, 0.9292], ["O", 0.4549, 0.289, 0.7383], ["O", 0.3076, 0.6213, 0.616], ["O", 0.7875, 0.1661, 0.6173], ["O", 0.3393, 0.6402, 0.9615], ["Sr", 0.0586, 0.8635, 0.9216], ["O", 0.4904, 0.0232, 0.7838], ["B", 0.6758, 0.6709, 0.8552], ["O", 0.7482, 0.344, 0.8383], ["O", 0.6354, 0.3143, 0.9639], ["Sr", 0.6058, 0.1552, 0.9171], ["O", 0.664, 0.0946, 0.7483], ["O", 0.7313, 0.7473, 0.7154], ["O", 0.8497, 0.4548, 0.7582], ["O", 0.056, 0.5063, 0.6168], ["O", 0.1606, 0.3159, 0.6888], ["O", 0.389, 0.5467, 0.9217], ["O", 0.0781, 0.5583, 0.8269], ["O", 0.2147, 0.868, 0.9611], ["Sr", 0.3021, 0.0348, 0.8693], ["Sr", 0.8163, 0.9838, 0.7534], ["B", 0.6991, 0.2633, 0.8622], ["O", 0.6156, 0.7787, 0.7758], ["B", 0.9015, 0.5723, 0.9486], ["O", 0.9387, 0.9786, 0.6176], ["O", 0.9913, 0.688, 0.7413], ["O", 0.6863, 0.5226, 0.6578], ["O", 0.4412, 0.9625, 0.6162], ["O", 0.6091, 0.7434, 0.848], ["B", 0.5091, 0.2823, 0.9519], ["B", 0.1782, 0.5012, 0.6191], ["B", 0.2454, 0.277, 0.823], ["O", 0.1444, 0.3315, 0.9615], ["Sr", 0.3378, 0.1059, 0.7056], ["O", 0.7847, 0.9201, 0.655], ["O", 0.8096, 0.6376, 0.618], ["O", 0.1457, 0.0874, 0.8948], ["O", 0.9706, 0.5129, 0.9624], ["O", 0.5047, 0.302, 0.6752], ["B", 0.4319, 0.2586, 0.7654], ["O", 0.6814, 0.834, 0.6127], ["O", 0.8053, 0.7036, 0.8456], ["Sr", 0.6562, 0.5864, 0.9234], ["O", 0.3436, 0.9784, 0.9201], ["Sr", 0.9418, 0.1779, 0.6504], ["Sr", 0.4971, 0.797, 0.6446], ["Sr", 0.8941, 0.9444, 0.8258], ["O", 0.9996, 0.1922, 0.7266], ["O", 0.4727, 0.8531, 0.7521], ["O", 0.0682, 0.9784, 0.7874], ["O", 0.5471, 0.5087, 0.6176]]}, "structure_after_r2scan": {"lattice_angstrom": [[9.567, 5.524, 0.0], [-9.567, 5.524, 0.0], [0.0, 0.0, 48.434]], "sites_fractional": [["Ga", 0.0026, 0.4975, 0.5788], ["Ga", 0.1648, 0.8313, 0.5786], ["Ga", 0.9915, 0.9954, 0.5803], ["Ga", 0.1681, 0.3322, 0.5795], ["Ga", 0.3336, 0.6638, 0.5777], ["Ga", 0.3369, 0.1624, 0.5801], ["Ga", 0.5075, 0.5012, 0.5809], ["Ga", 0.6713, 0.8331, 0.5763], ["Ga", 0.4976, 0.9962, 0.5779], ["Ga", 0.6697, 0.3385, 0.5805], ["Ga", 0.833, 0.6639, 0.5801], ["Ga", 0.8286, 0.1659, 0.581], ["N", 0.1676, 0.6667, 0.5656], ["N", 0.3318, 0.9967, 0.5645], ["N", 0.1664, 0.1628, 0.5688], ["N", 0.3379, 0.497, 0.5663], ["N", 0.5001, 0.8307, 0.566], ["N", 0.4992, 0.3314, 0.5667], ["N", 0.6689, 0.6647, 0.5651], ["N", 0.8335, 0.0042, 0.5648], ["N", 0.6618, 0.1674, 0.5667], ["N", 0.8383, 0.4996, 0.566], ["N", 0.9981, 0.8321, 0.5669], ["N", 0.0006, 0.33, 0.5662], ["Ga", 0.1664, 0.6668, 0.5255], ["Ga", 0.3332, 0.9998, 0.5251], ["Ga", 0.1667, 0.166, 0.5267], ["Ga", 0.3347, 0.4991, 0.526], ["Ga", 0.4999, 0.8332, 0.5254], ["Ga", 0.5, 0.3332, 0.5264], ["Ga", 0.6668, 0.6655, 0.5255], ["Ga", 0.834, 0.0017, 0.5254], ["Ga", 0.6664, 0.1675, 0.5262], ["Ga", 0.8341, 0.4999, 0.5259], ["Ga", 0.9992, 0.8329, 0.5262], ["Ga", 0.9996, 0.3324, 0.526], ["N", 0.0, 0.5, 0.5125], ["N", 0.1667, 0.8333, 0.5125], ["N", 0.0, 0.0, 0.5125], ["N", 0.1667, 0.3333, 0.5125], ["N", 0.3333, 0.6667, 0.5125], ["N", 0.3333, 0.1667, 0.5125], ["N", 0.5, 0.5, 0.5125], ["N", 0.6667, 0.8333, 0.5125], ["N", 0.5, 0.0, 0.5125], ["N", 0.6667, 0.3333, 0.5125], ["N", 0.8333, 0.6667, 0.5125], ["N", 0.8333, 0.1667, 0.5125], ["Ga", 0.0, 0.5, 0.472], ["Ga", 0.1667, 0.8333, 0.472], ["Ga", 0.0, 0.0, 0.472], ["Ga", 0.1667, 0.3333, 0.472], ["Ga", 0.3333, 0.6667, 0.472], ["Ga", 0.3333, 0.1667, 0.472], ["Ga", 0.5, 0.5, 0.472], ["Ga", 0.6667, 0.8333, 0.472], ["Ga", 0.5, 0.0, 0.472], ["Ga", 0.6667, 0.3333, 0.472], ["Ga", 0.8333, 0.6667, 0.472], ["Ga", 0.8333, 0.1667, 0.472], ["N", 0.1667, 0.6667, 0.4588], ["N", 0.3333, 1.0, 0.4588], ["N", 0.1667, 0.1667, 0.4588], ["N", 0.3333, 0.5, 0.4588], ["N", 0.5, 0.8333, 0.4588], ["N", 0.5, 0.3333, 0.4588], ["N", 0.6667, 0.6667, 0.4588], ["N", 0.8333, 1.0, 0.4588], ["N", 0.6667, 0.1667, 0.4588], ["N", 0.8333, 0.5, 0.4588], ["N", 0.0, 0.8333, 0.4588], ["N", 1.0, 0.3333, 0.4588], ["Ga", 0.1667, 0.6667, 0.4184], ["Ga", 0.3333, 1.0, 0.4184], ["Ga", 0.1667, 0.1667, 0.4184], ["Ga", 0.3333, 0.5, 0.4184], ["Ga", 0.5, 0.8333, 0.4184], ["Ga", 0.5, 0.3333, 0.4184], ["Ga", 0.6667, 0.6667, 0.4184], ["Ga", 0.8333, 1.0, 0.4184], ["Ga", 0.6667, 0.1667, 0.4184], ["Ga", 0.8333, 0.5, 0.4184], ["Ga", 0.0, 0.8333, 0.4184], ["Ga", 1.0, 0.3333, 0.4184], ["N", 0.0, 0.5, 0.4052], ["N", 0.1667, 0.8333, 0.4052], ["N", 0.0, 0.0, 0.4052], ["N", 0.1667, 0.3333, 0.4052], ["N", 0.3333, 0.6667, 0.4052], ["N", 0.3333, 0.1667, 0.4052], ["N", 0.5, 0.5, 0.4052], ["N", 0.6667, 0.8333, 0.4052], ["N", 0.5, 0.0, 0.4052], ["N", 0.6667, 0.3333, 0.4052], ["N", 0.8333, 0.6667, 0.4052], ["N", 0.8333, 0.1667, 0.4052], ["Ga", 0.0, 0.5, 0.3648], ["Ga", 0.1667, 0.8333, 0.3648], ["Ga", 0.0, 0.0, 0.3648], ["Ga", 0.1667, 0.3333, 0.3648], ["Ga", 0.3333, 0.6667, 0.3648], ["Ga", 0.3333, 0.1667, 0.3648], ["Ga", 0.5, 0.5, 0.3648], ["Ga", 0.6667, 0.8333, 0.3648], ["Ga", 0.5, 0.0, 0.3648], ["Ga", 0.6667, 0.3333, 0.3648], ["Ga", 0.8333, 0.6667, 0.3648], ["Ga", 0.8333, 0.1667, 0.3648], ["N", 0.1667, 0.6667, 0.3516], ["N", 0.3333, 1.0, 0.3516], ["N", 0.1667, 0.1667, 0.3516], ["N", 0.3333, 0.5, 0.3516], ["N", 0.5, 0.8333, 0.3516], ["N", 0.5, 0.3333, 0.3516], ["N", 0.6667, 0.6667, 0.3516], ["N", 0.8333, 1.0, 0.3516], ["N", 0.6667, 0.1667, 0.3516], ["N", 0.8333, 0.5, 0.3516], ["N", 0.0, 0.8333, 0.3516], ["N", 1.0, 0.3333, 0.3516], ["H", 0.3333, 1.0, 0.3305], ["H", 0.1667, 0.1667, 0.3305], ["H", 0.3333, 0.5, 0.3305], ["H", 0.5, 0.8333, 0.3305], ["H", 0.6667, 0.6667, 0.3305], ["H", 0.6667, 0.1667, 0.3305], ["H", 0.8333, 0.5, 0.3305], ["H", 0.0, 0.8333, 0.3305], ["H", 1.0, 0.3333, 0.3305], ["Ga", 0.9951, 0.5043, 0.9999], ["Ga", 0.1732, 0.8395, 0.9986], ["Ga", 0.9981, 0.9983, 0.9984], ["Ga", 0.1632, 0.3333, 0.9975], ["Ga", 0.332, 0.6631, 0.9996], ["Ga", 0.3384, 0.1729, 0.001], ["Ga", 0.4957, 0.5052, 0.001], ["Ga", 0.6704, 0.8359, 0.9988], ["Ga", 0.4941, 0.9962, 0.9983], ["Ga", 0.6624, 0.3333, 0.0009], ["Ga", 0.8328, 0.6638, 0.0008], ["Ga", 0.834, 0.1685, 0.007], ["N", 0.167, 0.6691, 0.0122], ["N", 0.3357, 0.0045, 0.0137], ["N", 0.165, 0.1654, 0.0118], ["N", 0.3269, 0.497, 0.0142], ["N", 0.5011, 0.8331, 0.0119], ["N", 0.5014, 0.3413, 0.0143], ["N", 0.6682, 0.6694, 0.0131], ["N", 0.8354, 0.0023, 0.0139], ["N", 0.6626, 0.1632, 0.0126], ["N", 0.8286, 0.4963, 0.0145], ["N", 0.0025, 0.8331, 0.0123], ["N", 0.9987, 0.3385, 0.0132], ["Ga", 0.1672, 0.6676, 0.0529], ["Ga", 0.3333, 0.0004, 0.0535], ["Ga", 0.1663, 0.1666, 0.0526], ["Ga", 0.3322, 0.4993, 0.0536], ["Ga", 0.5002, 0.8332, 0.0527], ["Ga", 0.5, 0.3349, 0.054], ["Ga", 0.6668, 0.6668, 0.0534], ["Ga", 0.8337, 0.9983, 0.0542], ["Ga", 0.664, 0.1658, 0.0539], ["Ga", 0.8327, 0.4996, 0.054], ["Ga", 0.0011, 0.8335, 0.0528], ["Ga", 0.0024, 0.3362, 0.0539], ["N", 0.0, 0.5, 0.0668], ["N", 0.1667, 0.8333, 0.0668], ["N", 0.0, 0.0, 0.0668], ["N", 0.1667, 0.3333, 0.0668], ["N", 0.3333, 0.6667, 0.0668], ["N", 0.3333, 0.1667, 0.0668], ["N", 0.5, 0.5, 0.0668], ["N", 0.6667, 0.8333, 0.0668], ["N", 0.5, 0.0, 0.0668], ["N", 0.6667, 0.3333, 0.0668], ["N", 0.8333, 0.6667, 0.0668], ["N", 0.8333, 0.1667, 0.0668], ["Ga", 0.0, 0.5, 0.1072], ["Ga", 0.1667, 0.8333, 0.1072], ["Ga", 0.0, 0.0, 0.1072], ["Ga", 0.1667, 0.3333, 0.1072], ["Ga", 0.3333, 0.6667, 0.1072], ["Ga", 0.3333, 0.1667, 0.1072], ["Ga", 0.5, 0.5, 0.1072], ["Ga", 0.6667, 0.8333, 0.1072], ["Ga", 0.5, 0.0, 0.1072], ["Ga", 0.6667, 0.3333, 0.1072], ["Ga", 0.8333, 0.6667, 0.1072], ["Ga", 0.8333, 0.1667, 0.1072], ["N", 0.1667, 0.6667, 0.1205], ["N", 0.3333, 1.0, 0.1205], ["N", 0.1667, 0.1667, 0.1205], ["N", 0.3333, 0.5, 0.1205], ["N", 0.5, 0.8333, 0.1205], ["N", 0.5, 0.3333, 0.1205], ["N", 0.6667, 0.6667, 0.1205], ["N", 0.8333, 1.0, 0.1205], ["N", 0.6667, 0.1667, 0.1205], ["N", 0.8333, 0.5, 0.1205], ["N", 0.0, 0.8333, 0.1205], ["N", 1.0, 0.3333, 0.1205], ["Ga", 0.1667, 0.6667, 0.1609], ["Ga", 0.3333, 1.0, 0.1609], ["Ga", 0.1667, 0.1667, 0.1609], ["Ga", 0.3333, 0.5, 0.1609], ["Ga", 0.5, 0.8333, 0.1609], ["Ga", 0.5, 0.3333, 0.1609], ["Ga", 0.6667, 0.6667, 0.1609], ["Ga", 0.8333, 1.0, 0.1609], ["Ga", 0.6667, 0.1667, 0.1609], ["Ga", 0.8333, 0.5, 0.1609], ["Ga", 0.0, 0.8333, 0.1609], ["Ga", 1.0, 0.3333, 0.1609], ["N", 0.0, 0.5, 0.1741], ["N", 0.1667, 0.8333, 0.1741], ["N", 0.0, 0.0, 0.1741], ["N", 0.1667, 0.3333, 0.1741], ["N", 0.3333, 0.6667, 0.1741], ["N", 0.3333, 0.1667, 0.1741], ["N", 0.5, 0.5, 0.1741], ["N", 0.6667, 0.8333, 0.1741], ["N", 0.5, 0.0, 0.1741], ["N", 0.6667, 0.3333, 0.1741], ["N", 0.8333, 0.6667, 0.1741], ["N", 0.8333, 0.1667, 0.1741], ["Ga", 0.0, 0.5, 0.2145], ["Ga", 0.1667, 0.8333, 0.2145], ["Ga", 0.0, 0.0, 0.2145], ["Ga", 0.1667, 0.3333, 0.2145], ["Ga", 0.3333, 0.6667, 0.2145], ["Ga", 0.3333, 0.1667, 0.2145], ["Ga", 0.5, 0.5, 0.2145], ["Ga", 0.6667, 0.8333, 0.2145], ["Ga", 0.5, 0.0, 0.2145], ["Ga", 0.6667, 0.3333, 0.2145], ["Ga", 0.8333, 0.6667, 0.2145], ["Ga", 0.8333, 0.1667, 0.2145], ["N", 0.1667, 0.6667, 0.2277], ["N", 0.3333, 1.0, 0.2277], ["N", 0.1667, 0.1667, 0.2277], ["N", 0.3333, 0.5, 0.2277], ["N", 0.5, 0.8333, 0.2277], ["N", 0.5, 0.3333, 0.2277], ["N", 0.6667, 0.6667, 0.2277], ["N", 0.8333, 1.0, 0.2277], ["N", 0.6667, 0.1667, 0.2277], ["N", 0.8333, 0.5, 0.2277], ["N", 0.0, 0.8333, 0.2277], ["N", 1.0, 0.3333, 0.2277], ["H", 0.3333, 1.0, 0.2488], ["H", 0.1667, 0.1667, 0.2488], ["H", 0.3333, 0.5, 0.2488], ["H", 0.5, 0.8333, 0.2488], ["H", 0.6667, 0.6667, 0.2488], ["H", 0.6667, 0.1667, 0.2488], ["H", 0.8333, 0.5, 0.2488], ["H", 0.0, 0.8333, 0.2488], ["H", 1.0, 0.3333, 0.2488], ["O", 0.8024, 0.122, 0.8184], ["O", 0.1187, 0.5519, 0.7454], ["B", 0.2307, 0.6812, 0.8256], ["O", 0.2765, 0.5695, 0.6745], ["Sr", 0.7352, 0.2737, 0.7924], ["O", 0.5611, 0.1327, 0.8644], ["O", 0.0681, 0.7487, 0.6928], ["B", 0.1876, 0.1338, 0.7836], ["O", 0.2883, 0.7625, 0.8507], ["O", 0.6925, 0.9261, 0.7069], ["Sr", 0.5601, 0.4379, 0.8291], ["O", 0.7484, 0.1368, 0.6829], ["Sr", 0.8837, 0.5628, 0.8706], ["B", 0.554, 0.774, 0.7678], ["Sr", 0.8745, 0.3088, 0.7189], ["B", 0.1134, 0.2057, 0.7032], ["Sr", 0.6948, 0.5285, 0.7393], ["O", 0.9647, 0.9682, 0.9611], ["O", 0.1154, 0.793, 0.8742], ["B", 0.1038, 0.1693, 0.8801], ["O", 0.7604, 0.4354, 0.6963], ["B", 0.5888, 0.0182, 0.7631], ["O", 0.4658, 0.6407, 0.7597], ["O", 0.7916, 0.2931, 0.8816], ["O", 0.3082, 0.7448, 0.8027], ["O", 0.5448, 0.3561, 0.7822], ["O", 0.5543, 0.6882, 0.6903], ["B", 0.1809, 0.7175, 0.8718], ["O", 0.5146, 0.3125, 0.9238], ["O", 0.134, 0.0996, 0.6941], ["O", 0.32, 0.4317, 0.8288], ["Sr", 0.9431, 0.8684, 0.6813], ["O", 0.8289, 0.8436, 0.9223], ["O", 0.172, 0.3713, 0.6185], ["B", 0.6497, 0.0066, 0.691], ["O", 0.1472, 0.5983, 0.8852], ["O", 0.6842, 0.3819, 0.6179], ["O", 0.0253, 0.1113, 0.8571], ["Sr", 0.2571, 0.9034, 0.7753], ["O", 0.3101, 0.1561, 0.7703], ["Sr", 0.9597, 0.571, 0.6562], ["O", 0.3265, 0.2186, 0.8333], ["B", 0.686, 0.5128, 0.6263], ["B", 0.8327, 0.889, 0.9482], ["O", 0.2505, 0.8709, 0.7261], ["O", 0.4765, 0.5285, 0.9635], ["O", 0.8966, 0.5837, 0.9212], ["B", 0.662, 0.4154, 0.6773], ["O", 0.5113, 0.9508, 0.6838], ["Sr", 0.9789, 0.2997, 0.8488], ["O", 0.3536, 0.1174, 0.6172], ["B", 0.0077, 0.5715, 0.7494], ["O", 0.1958, 0.8665, 0.6166], ["B", 0.1158, 0.7748, 0.7191], ["B", 0.3265, 0.9809, 0.6177], ["O", 0.7078, 0.8522, 0.9619], ["B", 0.3947, 0.5746, 0.9496], ["Sr", 0.5628, 0.931, 0.8253], ["Sr", 0.3671, 0.7196, 0.7174], ["Sr", 0.616, 0.1701, 0.6443], ["O", 0.5928, 0.5724, 0.8748], ["B", 0.8054, 0.9106, 0.6283], ["O", 0.1926, 0.2492, 0.7971], ["B", 0.3402, 0.9429, 0.947], ["O", 0.3802, 0.2076, 0.964], ["Sr", 0.2441, 0.5056, 0.7837], ["O", 0.1352, 0.304, 0.8889], ["B", 0.6662, 0.7864, 0.7043], ["Sr", 0.4302, 0.4556, 0.6626], ["Sr", 0.1067, 0.4757, 0.9278], ["Sr", 0.3627, 0.5719, 0.8715], ["B", 0.1635, 0.445, 0.6807], ["O", 0.0278, 0.4092, 0.6778], ["O", 0.8317, 0.6357, 0.9634], ["O", 0.4684, 0.9889, 0.9605], ["Sr", 0.2711, 0.2807, 0.9286], ["O", 0.4725, 0.2956, 0.7359], ["O", 0.308, 0.6217, 0.6157], ["O", 0.8004, 0.169, 0.6173], ["O", 0.3306, 0.64, 0.9619], ["Sr", 0.062, 0.8722, 0.9207], ["O", 0.5183, 0.0491, 0.7825], ["B", 0.6697, 0.6891, 0.8578], ["O", 0.7182, 0.3515, 0.8404], ["O", 0.6346, 0.3097, 0.9634], ["Sr", 0.6028, 0.1414, 0.9161], ["O", 0.7148, 0.1144, 0.7524], ["O", 0.7649, 0.7674, 0.718], ["O", 0.8784, 0.471, 0.7584], ["O", 0.0573, 0.5074, 0.6164], ["O", 0.1938, 0.3356, 0.6881], ["O", 0.3781, 0.5474, 0.922], ["O", 0.1161, 0.5525, 0.8262], ["O", 0.2112, 0.8679, 0.9609], ["Sr", 0.3059, 0.0453, 0.8671], ["Sr", 0.8541, 0.9898, 0.7503], ["B", 0.6883, 0.2552, 0.8616], ["O", 0.6671, 0.828, 0.7848], ["B", 0.8964, 0.5749, 0.949], ["O", 0.941, 0.979, 0.6173], ["O", 0.0217, 0.7029, 0.7416], ["O", 0.7006, 0.5238, 0.6577], ["O", 0.4459, 0.9636, 0.6165], ["O", 0.6186, 0.7769, 0.8517], ["B", 0.5097, 0.2797, 0.9509], ["B", 0.1791, 0.5011, 0.6186], ["B", 0.2774, 0.2962, 0.8216], ["O", 0.137, 0.3289, 0.9612], ["Sr", 0.3604, 0.1072, 0.7038], ["O", 0.7949, 0.9238, 0.6557], ["O", 0.8162, 0.6363, 0.6174], ["O", 0.1579, 0.0989, 0.895], ["O", 0.9669, 0.5155, 0.9623], ["O", 0.5302, 0.3018, 0.6752], ["B", 0.4469, 0.275, 0.7632], ["O", 0.6818, 0.8382, 0.6138], ["O", 0.7843, 0.6961, 0.8445], ["Sr", 0.6505, 0.5955, 0.9245], ["O", 0.3414, 0.9734, 0.9198], ["Sr", 0.9578, 0.186, 0.6506], ["Sr", 0.492, 0.7863, 0.6472], ["Sr", 0.8737, 0.941, 0.8245], ["O", 0.0216, 0.1943, 0.7226], ["O", 0.523, 0.875, 0.7551], ["O", 0.0717, 0.0071, 0.783], ["O", 0.5534, 0.5092, 0.6182]]}, "definitions": "The barrier for holes is the channel's valence edge less the insulator's, and that for electrons is the insulator's conduction edge less the channel's. By our own rule, the glass's valence edge passes over one filled level for every 20 anions, which in oxides usually puts it 0.2 to 0.7 eV under the highest, and with nitrogen can put it further. Its conduction edge passes over up to as many empty levels that are spread over fewer than ten atoms.", "run_times": ["r²SCAN and HSE06 on the channel's crystal (4 atoms): 11 s on 16 vCPUs (Intel Xeon).", "melt, quench and vibrations of the glass with PET-MAD, 6 runs (117 atoms): 2,378 to 2,568 s each on 4 vCPUs (AMD EPYC).", "r²SCAN relaxation of the glass in the DFT code, 6 runs (117 atoms): 240 to 799 s each on 16 vCPUs (AMD EPYC, Intel Xeon).", "levels of the glass in the DFT code, once with HSE06 and twice with dielectric-dependent PBE0, 6 runs (117 atoms): 255 to 711 s each on 16 vCPUs (AMD EPYC, Intel Xeon).", "melt and quench of the insulator on the channel with PET-MAD, 10 runs (294 atoms): 847 to 1,697 s each on 16 vCPUs (AMD EPYC, Intel Xeon).", "r²SCAN relaxation of the stack in the DFT code, 10 runs (384 atoms): 709 to 1,377 s each on 16 vCPUs (Intel Xeon)."]}